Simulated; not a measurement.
{"formula": "Rb3Am(PO4)2", "space_group": "P-3m1", "property": "electric field gradients and quadrupole couplings", "method": {"name": "r²SCAN", "program": "dft", "known_error": "In our tests on 74 crystals, none a known magnet or with a U, 83 quadrupole couplings lay typically 10% from the measured ones, but small ones can be far off, and in four salts with nearly degenerate d orbitals Fe's Mössbauer splittings were mostly 1.6 to 3 times too large."}, "notes": ["The gradients are for atoms at rest. Vzz is the tensor's principal value of largest size. A coupling is the size of eQVzz/h, for the isotope's tabulated quadrupole moment Q (Stone, IAEA, INDC(NDS)-0833, 2021). A site's number counts its element's sites in the structure's order.", "Spin–orbit coupling is left out, which can move the gradients at and beside Am. In our tests it moved some heavy elements' by next to nothing, and Bi's in Bi₂Se₃ by over half.", "The gradients are those of the magnetic state, whose order, uneven filling of the orbitals or slight distortion can give a site a gradient or an asymmetry that the structure's symmetry forbids. Where it makes a site's atoms differ, the largest is given. An NQR line leaves out the hyperfine field of that order, which would split it.", "The remaining notes are on the crystal's structure and ground state.", "Nearly all the compounds of Am from which the hull is built are copies of like elements' compounds, so a missing competing phase is likelier than usual.", "A partly filled 5f shell has several states in r²SCAN, and a calculation can end in one that is up to 0.1 eV per atom above the lowest, with another gap and another ranking of the magnetic orders. In our tests against measurement, r²SCAN bound trivalent americium too weakly, by about 0.8 eV for each Am atom, and tetravalent by 0.4. So it can make americium divalent where it really isn't.", "The ground state's moments on americium are the spins alone, without the orbital moments that spin–orbit coupling brings. In trivalent americium, the usual kind, the orbital moment cancels the spin, so americium may really have no moment.", "r²SCAN puts the filled 5f levels of americium too high and the empty ones too low, so the real gap may be much wider than r²SCAN's, as it was by 1.5 to 2 eV in our tests of three dioxides.", "With spin–orbit coupling a gap in r²SCAN is usually too narrow, so it needn't be nearer the real one than the gap without.", "r²SCAN can choose the wrong magnetic order, or give one to a crystal that really has none."], "caution": "The crystal's structure or ground state is in some doubt; see the notes after the results.", "structure": {"cell": {"a": 5.843, "c": 7.995}, "sites": [["Rb", "1a", 0, 0, 0], ["Rb", "2d", "1/3", "2/3", 0.2634], ["Am", "1b", 0, 0, 0.5], ["P", "2d", "1/3", "2/3", 0.7362], ["O", "2d", "1/3", "2/3", 0.9249], ["O", "6i", 0.1893, 0.8107, 0.6674]], "relaxed_in": "r²SCAN", "starting_structure": "a guess, made by putting other elements into another crystal's structure, with its cell estimated from like compounds, by learned potentials and a fit to DFT's volumes"}, "values": {"sites": {"Rb1": {"Vzz_1e21_V_per_m2": 0.53, "asymmetry": 0.0, "Vzz_axis": "along c", "isotope": "87Rb", "quadrupole_coupling_size_MHz": 1.72, "highest_NQR_line_MHz": 0.861}, "Rb2": {"Vzz_1e21_V_per_m2": 0.143, "asymmetry": 0.0, "Vzz_axis": "along c (towards a neighbouring O)", "isotope": "87Rb", "quadrupole_coupling_size_MHz": 0.461, "highest_NQR_line_MHz": 0.23}, "Am": {"Vzz_1e21_V_per_m2": null}, "P": {"Vzz_1e21_V_per_m2": -2.82, "asymmetry": 0.0}, "O1": {"Vzz_1e21_V_per_m2": 7.4, "asymmetry": 0.0, "isotope": "17O", "quadrupole_coupling_size_MHz": 4.58, "highest_NQR_line_MHz": 1.37}, "O2": {"Vzz_1e21_V_per_m2": 8.62, "asymmetry": 0.05, "isotope": "17O", "quadrupole_coupling_size_MHz": 5.33, "highest_NQR_line_MHz": 1.6}}}, "ground_state": {"method": "r²SCAN", "program": "dft", "energy_above_hull_meV_per_atom": 0, "magnetic_order": "antiferromagnetic", "kind_of_order_is_decided_in_this_method": false}, "notes_on_the_results": {"notes": ["In 10²¹ V/m², Vzz comes out as +8.92 (asymmetry 0.00) at Am. That isn't given as a value, since the f shell may be partly filled, and this calculation can't be relied on for which of its orbitals are filled.", "The remaining notes are on the crystal's structure and ground state.", "The magnetic order is undecided, since the lowest states are too close to rank with confidence.", "The gap depends on the order: in r²SCAN and on the same k-points, another state, with a net moment of 6.0 μB per formula unit, has a gap that is 0.09 eV narrower."]}, "run_times": {"this_property": ["r²SCAN single point with electric field gradients (28 atoms, 120 k-points, spin-polarised): 3.0 min on 16 vCPUs (Intel Xeon)."]}}